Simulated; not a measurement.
{"formula": "Sr2ScCrO6", "space_group": "C2/m", "property": "magnetic ground state among collinear orders", "method": {"name": "r²SCAN+U (U = 1 eV on Cr)", "program": "dft", "known_error": "On oxides and halides with a U in our tests, it told rightly whether a magnet has a net moment or is an antiferromagnet in 158 of 184, missed measured ordered moments by 0.3 μB on average, and gave an order to 10 of 11 that really have none. Its competing phases and elements may have used any of our builds. Put on one zero, their energies agreed within 0.13 meV per atom in nine of ten, but about one magnetic run in fifty ended in another state."}, "notes": ["The moments are spins alone, and a site's is that within a sphere whose radius is about 0.4 of its atom's shortest bond.", "A label such as O1 counts that element's sites, in the structure's order.", "With a U, an order of the d orbitals can distort a crystal far more than it really does."], "caution": "Some of these results are doubtful; see the notes after them.", "structure": {"cell": {"a": 9.546, "b": 5.569, "c": 5.582, "beta": 125.64}, "sites": [["Sr", "4i", 0.2491, 0, 0.7481], ["Sc", "2a", 0, 0, 0], ["Cr", "2d", 0, 0.5, 0.5], ["O", "4i", 0.2668, 0, 0.2307], ["O", "8j", 0.018, 0.2607, 0.2799]], "relaxed_in": "r²SCAN+U (U = 1 eV on Cr)", "starting_structure": "a calculated one from the Alexandria database"}, "values": {"magnetic_order": "ferromagnetic", "kind_of_order_is_decided_in_this_method": true, "net_moment_μB_per_formula_unit": 1.0, "magnetisation_T": 0.097, "site_moments_μB": {"Cr": 0.96, "O1": -0.06}, "list_of_orders": [{"order": "parallel spins", "energy_meV_per_magnetic_atom": 0}, {"order": "spins opposed in 1/4 of the Cr–Cr pairs at 5.55 Å", "energy_meV_per_magnetic_atom": 6.6}, {"order": "spins opposed in half of the Cr–Cr pairs at 5.55 Å", "energy_meV_per_magnetic_atom": 13.1}, {"order": "spins opposed in 2/3 of the Cr–Cr pairs at 5.55 Å", "energy_meV_per_magnetic_atom": 22}]}, "ground_state": {"method": "r²SCAN+U", "program": "dft", "energy_above_hull_meV_per_atom": 60}, "notes_on_the_results": {"notes": ["By their coarse meshes of k-points, the list's energies can be several meV off.", "The crystal's relaxation began in space group Fm-3m with 10 atoms in the primitive cell, and didn't keep that symmetry.", "This is the lowest state found from eight collinear starts. The list's distances and energies, per Cr, are from rougher runs with fewer k-points, on the structure to which parallel spins first relaxed. With the two compared states relaxed and with the full k-points, the best other state (spins opposed in half of the pairs at 5.55 Å) lies 8.6 meV per Cr higher. The list leaves out the state without moments, which lies at +492.", "Parallel spins gain 16.4 meV per Cr by a distortion that changes the crystal's symmetry, to which an opposed order led, and the comparison allows for that.", "The electrons with a U may settle in several states, and this is the lowest that a search found in this cell. The orbitals with a U have less symmetry than the starting structure, and the atoms were free to follow. A run that starts from free atoms' orbitals, with high parallel spins, ends instead in a metal. That lies 7 meV per atom above the lowest state that a search of the orbitals finds, with both on a starting guess that a learned potential had relaxed and DFT hadn't.", "In our tests on oxides of tetravalent or pentavalent Cr, so narrow a gap in r²SCAN with a U was typically a quarter of HSE06's. So it may be several times too narrow, though the only one that we could set against measurement was too wide."]}}